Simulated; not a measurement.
{"formula": "BaZnSnS4", "space_group": "Fdd2", "property": "point defect", "of": {"defect": "Zn vacancy", "site": ["Zn", "16b", 0.0723, 0.1253, 0.2143]}, "method": {"name": "DD-RSH-CAM supercell at one k-point, with the atoms held where r²SCAN+rVV10 left them after a search in PBEsol, and corrected for its size", "program": "VASP 6.6.1, with our DFT code for the band gap and the permittivities, and pydefect 0.10.1 for the correction"}, "notes": ["Charges from +4 to −2 were calculated, in a supercell of 56 atoms whose images lie 12.4 Å apart. There, at one mean-value k-point, away from Γ, VASP relaxed 51 defect structures with PBEsol, and then, with r²SCAN+rVV10, the best at each charge that the defect held. A relaxation stops, often at its first step in the second functional, once it is predicted to gain under 4 meV more in the first or 8 meV in the second, and that gain is counted. One that runs out of steps may have up to 50 meV left. The size correction (after Kumagai and Oba) uses a static permittivity of 7.5 to 9.1 by axis. Of two sites it is on the one that is lowest at a charge of −2, by 0.15 eV in PBEsol. Its other charges were started only there, and on another site its levels may differ.", "At a charge of 0 or above, the vacancy's holes can bond the anions around it in many ways. So further starting structures brought those anions together, or moved one towards the empty site. The most promising new structures, if any, were also relaxed in r²SCAN+rVV10, and count where it finds them clearly lower. A still lower one isn't ruled out.", "Only the nearest neighbours are listed, so longer bonds may be left out.", "The remaining notes are on the crystal's structure and ground state.", "The gap in r²SCAN+rVV10 is typically 20 to 30% too narrow, by our tests."], "caution": "Some of these results are doubtful; see the notes after them.", "structure": {"cell": {"a": 21.391, "b": 21.868, "c": 12.689}, "sites": [["Ba", "8a", 0, 0, 0.0034], ["Ba", "8a", 0, 0, 0.5], ["Ba", "16b", 0.001, 0.2482, 0.0019], ["Zn", "16b", 0.0723, 0.1253, 0.2143], ["Zn", "16b", 0.1115, 0.1246, 0.7501], ["Sn", "16b", 0.0701, 0.375, 0.2917], ["Sn", "16b", 0.1132, 0.3757, 0.752], ["S", "16b", 0.0277, 0.3759, 0.6327], ["S", "16b", 0.0327, 0.124, 0.8718], ["S", "16b", 0.0457, 0.1261, 0.3886], ["S", "16b", 0.0482, 0.3742, 0.1083], ["S", "16b", 0.1248, 0.4573, 0.3776], ["S", "16b", 0.1263, 0.4569, 0.8791], ["S", "16b", 0.125, 0.0431, 0.1294], ["S", "16b", 0.1245, 0.0432, 0.6266]], "relaxed_in": "r²SCAN+rVV10", "starting_structure": "a measured one from the Crystallography Open Database"}, "values": {"host_band_gap_eV": 4.17, "stable_charges": null, "transition_levels": [{"charges": "+2/0", "above_valence_band_eV": null, "below_conduction_band_eV": null}, {"charges": "0/-2", "above_valence_band_eV": 1.98, "below_conduction_band_eV": 2.19}]}, "ground_state": {"method": "r²SCAN+rVV10", "program": "our DFT code", "energy_above_hull_meV_per_atom": 10, "magnetic_order": "none"}, "notes_on_the_results": {"notes": ["VASP then ran DD-RSH-CAM on five of the defect's structures and on the perfect cell, with the atoms held. Those are the states that were stable in r²SCAN or might become so, and the hybrid hasn't tested any other charge. The valence-band top is the perfect cell's highest level, moved by r²SCAN's step from its k-point to the true top, and the gap of 4.2 eV is DD-RSH-CAM's by our DFT code. These values leave out spin–orbit coupling, which narrows the ground state's gap by 0.02 eV. DD-RSH-CAM's share of exact exchange falls from 100% at short range to 20% at long range, which is the inverse of the crystal's electronic permittivity, and is half way between at 0.4 Å.", "As the Fermi level rises through the gap, the defect's charge seems to go from +2 to 0, then −2. (+2/0) isn't settled: at a charge of +1, no state was found that holds its electron, but with a calculated band mass of 0.44 free-electron masses that would be bound too tightly for a hydrogen-like model. Whatever that state's energy, the charges +2 and 0 cross 1.40 eV above the valence-band top and 2.77 eV below the conduction-band bottom. The charge of 0 may not be stable at all, since the state at a charge of +1 may lie lower. (0/−2) lies 1.98 eV above the valence-band top and 2.19 eV below the conduction-band bottom. It takes more than one electron at once, but there the charge −1 lies 0.08 eV higher, so near that a negative U isn't shown.", "Counting from the valence-band top, the study from r²SCAN+rVV10's energies, in HSE06's gap of 3.4 eV, has (+2/0) unsettled at 0.84 eV; (0/−1) unsettled at 1.20 eV; (−1/−2) at 1.66 eV. That puts (−1/−2) 1.75 eV below HSE06's conduction-band bottom. That study's energy at a charge of −1 isn't plain r²SCAN's, whose self-interaction tends to spread a carrier. The trapped hole's energy is taken from its orbital, as calculated in the same structure without that carrier.", "At a charge of −2, its 4 nearest S (at first 2.28 to 2.39 Å away) move by up to 0.4 Å outwards and 0.1 Å inwards. At a charge of 0, one S atom nearby moves 1.5 Å towards the site, and then has 1 S at 2.11 Å and 1 Sn at 2.51 Å. At a charge of +2, one S atom nearby moves 2.0 Å, into the empty site, and then has 2 S at 2.04 to 2.12 Å.", "At a charge of +2, DD-RSH-CAM leaves a force of 1.0 eV/Å, net of any in the perfect cell, on an atom, so that state might gain up to some tenths of an eV by relaxing. With self-interaction taken out, the study in r²SCAN traps a hole 1.66 eV from the valence-band top, at a charge of −1. Methods can differ by half an eV or more on such a carrier, even on one structure.", "The study in r²SCAN has these doubts, which the hybrid hasn't tested. With the Fermi level at the valence-band top, Sn on Zn's site and a distant vacancy of Sn together cost 2.3 eV less, so there this vacancy may turn into such a pair."], "on_the_method": {"known_error": "This sort of defect wasn't checked systematically, but donors' levels deeper than 0.1 eV were 0.4 eV from measured ones on average, and anion vacancies' 0.2 eV."}}, "run_times": {"this_property": ["Our DFT code, r²SCAN DFPT permittivity and Born charges with their ground state (56 atoms, 16 k-points, further k-points of its own for the field's response): 2.2 min on 16 vCPUs (Intel Xeon).", "Our DFT code, RPA@r²SCAN dielectric matrix at one q-point with its ground state (56 atoms, 1 k-point, 6,190 empty bands, 100 eV screening cutoff): 16 min on 16 vCPUs (Intel Xeon).", "Our DFT code, DD-RSH-CAM single point (56 atoms, 4 k-points): 8.8 min on 32 vCPUs (Intel Xeon).", "Our DFT code, r²SCAN single point, 2 runs (56 atoms): 15 s (2×2×2 k-mesh) and 43 s (3×3×3 k-mesh) on 16 vCPUs (AMD EPYC).", "Our DFT code, r²SCAN single point with band energies, 2 runs (56 atoms, 2×2×2 k-mesh): 27 s (bands at 4 k-points) and 60 s (bands at 35 k-points) on 16 vCPUs (AMD EPYC).", "Our DFT code, HSE06 single point with band energies (56 atoms, 4 k-points, bands at 1 k-point): 11 min on 32 vCPUs (Intel Xeon).", "Our DFT code, r²SCAN single point with band energies (56 atoms, 3×3×3 k-mesh, bands at 4 k-points): 83 s on 16 vCPUs (Intel Xeon).", "Our DFT code, r²SCAN DFPT Γ-point phonons, permittivity and Born charges with their ground state (56 atoms, 16 k-points, further k-points of its own for the field's response): 20 min on 16 vCPUs (Intel Xeon).", "pydefect, finite-size charge corrections, 62 runs: 2 to 3 s each on 4 vCPUs, summing to 2.4 min.", "Its runs, timed or not, include those on the perfect crystal, and the semilocal search for the defect's structures."]}}